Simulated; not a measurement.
{"series": "Capture at the levels of H_i–H_i in monoclinic HfO₂", "what_changes": "the charge", "about": "These values are gathered from the members' own records, and the series may have further members that aren't given here. A pair of members is compared in the methods that have both. The methods disagree on it if two put it in opposite orders, each by more than any stated margin, and it's otherwise too close to tell if one is within that margin. Signs are counted likewise. A percentage is null where the mean size is within the margin. Agreement between methods doesn't show that they're right.", "quantities": [{"quantity": "the level above the valence band, in eV", "methods_and_checks": ["DFT, in supercells of 120 to 224 sites, with the screened hybrid HSE06, r²SCAN with 1/ε∞ of exact exchange (DD-r²SCAN), the middle-range hybrid HISS and plain r²SCAN. Each has its own band edges and its own curves, along the line between the two charges' minima. A small v is a vacancy. HSE06's levels passed their lab check, missing 55 measured ones, mostly in Si, Ge and GaN, by 0.13 eV on average (10% of the gap), while HISS's and r²SCAN's failed it. HSE06's differences within a host missed by 0.14 eV, nearly their own mean size, its only three in oxides were about 0.4 eV too shallow, and no gate oxide or silicon nitride was checked."], "members": [{"member": "(+2/+1)", "note": "+1 is never the stable charge. Its own record has further notes."}, {"member": "(0/-1)", "note": "-1 is never the stable charge. Its own record has further notes. It's outside the gap in r²SCAN.", "HSE06": 5.56, "DD-r²SCAN": 6.04, "HISS": 6.33, "r²SCAN": 4.67}]}, {"quantity": "the mean of the two charges' relaxation energies, in eV"}, {"quantity": "the classical barrier to capturing an electron, in eV, where the level is in the gap and the curves give one under 2.5", "methods_and_checks": ["DFT, in supercells of 120 to 224 sites, with the screened hybrid HSE06, r²SCAN with 1/ε∞ of exact exchange (DD-r²SCAN), the middle-range hybrid HISS and plain r²SCAN. Each has its own band edges and its own curves, along the line between the two charges' minima. A small v is a vacancy. These missed their lab check: half of 16 in HSE06 were 0.12 to 2.3 eV where the measured activation energy is under 0.09, so a high one doesn't show that the real capture is slow."], "members": [{"member": "(+2/+1)", "note": "+1 is never the stable charge. Its own record has further notes. HSE06's, DD-r²SCAN's and HISS's rest on an extended curve.", "DD-r²SCAN": 0.0}, {"member": "(0/-1)", "note": "-1 is never the stable charge. Its own record has further notes. HSE06's and HISS's rest on an extended curve."}]}]}